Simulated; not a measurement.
{"formula": "Li3VO4", "space_group": "Pnma", "property": "refractive index and optical absorption", "method": {"name": "r²SCAN by independent particles, moved to HSE06's gap, without excitons, local fields, phonons or spin–orbit coupling", "program": "dft", "known_error": "In our tests on 54 crystals with direct gaps over 1.2 eV, it missed the refractive index measured below the gap by 3% on average, while Abbe numbers were about a quarter too high, and absorption near the edge was often only half the measured."}, "notes": ["The onsets share the error of HSE06's gap. In our tests on 35 oxides of early transition metals to which it gave over 4 eV, HSE06's gap was always wider than the measured one, mostly an edge of absorption, by 1.0 eV on average.", "Coordinates of k are in the reciprocal axes of the conventional cell.", "The remaining notes are on the crystal's structure and ground state.", "In a chromate or an alkali metal's vanadate, the gap in r²SCAN can be too wide, as four were by 15 to 23% in our tests."], "structure": {"cell": {"a": 10.795, "b": 6.294, "c": 5.052}, "sites": [["Li", "4c", 0.079, 0.25, 0.1931], ["Li", "8d", 0.1665, 0.5042, 0.812], ["V", "4c", 0.4141, 0.25, 0.8169], ["O", "4c", 0.0635, 0.25, 0.7942], ["O", "4c", 0.4137, 0.25, 0.157], ["O", "8d", 0.1616, 0.5275, 0.2073]], "relaxed_in": "r²SCAN", "starting_structure": "a calculated one from the Materials Project"}, "values": {"refractive_index_at_long_wavelengths": 1.83, "electronic_permittivity": 3.36, "refractive_index_at_589_nm": 1.87, "birefringence_at_long_wavelengths": 0.003, "birefringence_at_589_nm": 0.003, "abbe_number": 31, "onset_of_direct_absorption_at_1_per_μm_eV": 5.64, "onset_above_band_gap_eV": 0.0, "onset_of_direct_absorption_at_10_per_μm_eV": 5.69, "direct_absorption_at_589_nm_per_μm": 0, "efficiency_of_an_ideal_solar_cell_0.5_μm_thick_by_direct_absorption_percent": 0.0}, "ground_state": {"method": "r²SCAN", "program": "dft", "energy_above_hull_meV_per_atom": 5, "magnetic_order": "none"}, "notes_on_the_results": {"notes": ["Every transition is moved up by 1.29 eV, which makes the least direct gap 5.64 eV, as in HSE06. That is also its band gap.", "The transition across r²SCAN's least direct gap, at a point near k = (0.06, 0.37, 0.43), is weak: its Kane energy 2|p|²/m is 0.29 eV, as a mean over polarisations (0.05 along a, 0.16 along b and 0.68 along c). That is summed over the 2 transitions within about 0.03 eV of the lowest. The first transition at that point whose mean Kane energy is 1 eV or more lies 0.45 eV higher. But absorption is strong just above that gap, so the transition across the least direct gap doesn't describe the edge.", "The polarisations' onsets lie close together: their spread, from where one reaches 1 per μm to where all do, is 0.02 eV.", "Up to 13 eV, the mean ε₂, smoothed, has peaks of 5.2 at 6.0 eV and 6.6 at 9.1 eV.", "The remaining notes are on the crystal's structure and ground state.", "The crystal lies 5 meV per atom above another structure of this formula, a measured one (COD 1528868) in space group Pmn2_1."]}, "run_times": {"this_property": ["HSE06 single point with band energies (32 atoms, 18 k-points, bands at 9 k-points): 45 s on 16 vCPUs (AMD EPYC).", "r²SCAN single point with independent-particle optics, 2 runs (32 atoms, 48 k-points): 27 s (1 k-point for the optics, 70 empty bands) and 7.9 min (101 empty bands) on 4 vCPUs (AMD EPYC).", "Together these used 45 vCPU-minutes."]}}